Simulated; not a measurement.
{"formula": "RhNbO4", "space_group": "P2/c", "property": "phonon spectrum", "method": {"name": "harmonic phonons by finite displacements in r²SCAN", "program": "The DFT code for the forces and phonopy 4.13 for the interpolation, with our own scripts for the force constants and sums", "known_error": "In our tests of r²SCAN on insulators without moments, the highest optical frequency at Γ, without any longitudinal shift, was typically 1.3% from the measured one (91 crystals) and the entropy at 298 K 1.2% (62), with nine in ten within about 6 and 4%, but one soft polar mode was 30% too low."}, "notes": ["The force constants are from frozen waves at 8 distinct wavevectors, on a superlattice that is at least 9 Å across.", "The LO–TO splitting is from Born charges and ε∞ found by perturbation theory with r²SCAN.", "On a superlattice under 10 Å across the displacements may be off by 5% or more, since it has few of the long waves on which they rest.", "The sums over the modes are given whether or not the crystal survives to each temperature, and leave out anharmonicity and thermal expansion.", "An instability between the calculated wavevectors could be missed, as could a weak one to a uniform strain.", "The Debye temperature is that of a Debye spectrum with the same mean frequency, and can lie far from the usual one, which rests on the sound waves.", "The dispersion's lines are in the reciprocal axes of the conventional cell, and run from Γ up to the wave that doubles the primitive cell. A point with * is interpolated, which is least sure for the lowest branches, and can make a real mode imaginary. At ζ = 0 the longitudinal modes have their shift for that direction. On a superlattice under 10 Å across, a low mode with * can be off by half or more, as one was in our test of HfVGe.", "Wavevectors q are in the reciprocal axes of the conventional cell."], "caution": "The crystal's structure or ground state is in some doubt; see the notes after the results.", "values": {"has_imaginary_modes": false, "highest_frequency_cm-1": 783, "optical_frequencies_at_gamma_cm-1": [122, 175, 183, 189, 215, 234, 238, 250, 252, 273, 314, 340, 342, 347, 357, 372, 397, 425, 434, 436, 471, 472, 485, 499, 506, 542, 598, 621, 624, 625, 660, 738, 769], "frequencies_at_zone_boundary_cm-1": {"q = (0, 1/2, 0)": [59, 99, 117, 119, 187, 191, 211, 212, 226, 240, 255, 271, 302, 312, 315, 340, 343, 350, 384, 400, 405, 412, 475, 488, 493, 498, 523, 533, 543, 588, 625, 652, 668, 668, 764, 771], "q = (1/2, 0, 0)": [87, 114, 121, 147, 186, 201, 202, 203, 226, 237, 261, 265, 274, 294, 310, 316, 340, 375, 382, 405, 421, 448, 452, 476, 505, 506, 509, 516, 548, 551, 630, 650, 693, 733, 736, 761], "q = (0, 0, 1/2)": [94, 94, 132, 132, 169, 169, 214, 214, 230, 230, 268, 268, 306, 306, 316, 316, 366, 366, 394, 394, 440, 440, 460, 460, 483, 483, 516, 516, 579, 579, 629, 629, 690, 690, 741, 741], "q = (1/2, 1/2, 0)": [102, 108, 128, 141, 158, 165, 222, 234, 238, 240, 245, 260, 290, 292, 314, 332, 334, 354, 375, 384, 424, 455, 456, 472, 475, 484, 497, 499, 579, 602, 610, 622, 674, 715, 744, 748], "q = (1/2, 0, 1/2)": [104, 104, 144, 144, 171, 171, 193, 193, 253, 253, 275, 275, 297, 297, 313, 313, 361, 361, 401, 401, 427, 427, 475, 475, 495, 495, 510, 510, 549, 549, 624, 624, 685, 685, 761, 761], "q = (0, 1/2, 1/2)": [107, 107, 162, 162, 169, 169, 199, 199, 253, 253, 273, 273, 293, 293, 318, 318, 361, 361, 392, 392, 446, 446, 462, 462, 482, 482, 510, 510, 549, 549, 643, 643, 701, 701, 747, 747], "q = (1/2, 1/2, 1/2)": [120, 120, 150, 150, 155, 155, 170, 170, 254, 254, 274, 274, 312, 312, 315, 315, 356, 356, 403, 403, 430, 430, 469, 469, 487, 487, 512, 512, 577, 577, 594, 594, 674, 674, 754, 754]}, "dispersion_cm-1": {"(ζ, 0, 0)": {"ζ = 0": [0, 0, 0, 122, 179, 183, 189, 216, 234, 238, 250, 256, 273, 314, 341, 342, 347, 357, 372, 401, 425, 434, 436, 471, 481, 485, 506, 542, 598, 598, 621, 625, 660, 724, 738, 769], "ζ = 1/4*": [60, 68, 110, 136, 145, 197, 211, 215, 229, 248, 252, 258, 268, 308, 330, 332, 333, 365, 374, 403, 429, 438, 446, 475, 486, 492, 509, 533, 565, 571, 641, 645, 665, 728, 740, 765], "ζ = 1/2": [87, 114, 121, 147, 186, 201, 202, 203, 226, 237, 261, 265, 274, 294, 310, 316, 340, 375, 382, 405, 421, 448, 452, 476, 505, 506, 509, 516, 548, 551, 630, 650, 693, 733, 736, 761]}, "(0, ζ, 0)": {"ζ = 0": [0, 0, 0, 122, 175, 183, 189, 215, 234, 250, 252, 268, 273, 328, 340, 342, 347, 372, 378, 397, 425, 434, 471, 472, 485, 499, 506, 529, 582, 598, 621, 624, 660, 663, 765, 769], "ζ = 1/4*": [41, 61, 103, 123, 145, 201, 207, 217, 229, 246, 257, 268, 281, 314, 331, 341, 348, 363, 386, 392, 421, 421, 465, 486, 490, 501, 513, 530, 561, 588, 630, 641, 663, 664, 764, 771], "ζ = 1/2": [59, 99, 117, 119, 187, 191, 211, 212, 226, 240, 255, 271, 302, 312, 315, 340, 343, 350, 384, 400, 405, 412, 475, 488, 493, 498, 523, 533, 543, 588, 625, 652, 668, 668, 764, 771]}, "(0, 0, ζ)": {"ζ = 0": [0, 0, 0, 122, 183, 189, 207, 230, 234, 238, 250, 273, 287, 314, 340, 342, 347, 357, 372, 425, 434, 436, 455, 471, 485, 496, 506, 542, 548, 598, 621, 625, 660, 694, 738, 769], "ζ = 1/4*": [57, 58, 120, 145, 167, 185, 195, 195, 220, 233, 276, 283, 298, 305, 327, 347, 352, 361, 374, 414, 423, 448, 461, 468, 468, 497, 520, 531, 540, 614, 625, 626, 657, 697, 739, 759], "ζ = 1/2": [94, 94, 132, 132, 169, 169, 214, 214, 230, 230, 268, 268, 306, 306, 316, 316, 366, 366, 394, 394, 440, 440, 460, 460, 483, 483, 516, 516, 579, 579, 629, 629, 690, 690, 741, 741]}}, "density_of_states": {"bin_width_cm-1": 40, "percent_of_modes": [0, 1, 4, 6, 7, 6, 9, 8, 7, 6, 5, 8, 9, 4, 3, 4, 5, 2, 4, 2]}, "mean_frequency_cm-1": 390, "mean_frequency_by_element_cm-1": {"Rh": 250, "Nb": 229, "O": 465}, "debye_temperature_of_the_mean_frequency_K": 748, "widest_gap_cm-1": 0, "zero_point_energy_meV_per_atom": 72.5, "vibrational_free_energy_meV_per_atom": {"50 K": 72, "100 K": 71, "200 K": 65, "298 K": 51, "600 K": -26, "1000 K": -182}, "vibrational_entropy_J_per_K_mol_atoms": {"50 K": 0.7, "100 K": 3.2, "200 K": 10.1, "298 K": 16.6, "600 K": 31.2, "1000 K": 43.3}, "isochoric_heat_capacity_J_per_K_mol_atoms": {"50 K": 1.8, "100 K": 6.2, "200 K": 14.0, "298 K": 18.4, "600 K": 22.9, "1000 K": 24.2}, "isochoric_specific_heat_at_298_K_J_per_g_K": 0.424, "mean_on_site_force_constant_N_per_m": {"Rh": 463, "Nb": 386, "O": 230}, "rms_displacement_along_one_axis_at_298_K_Å": {"Rh": 0.054, "Nb": 0.063, "O": 0.072}, "rms_displacement_along_one_axis_at_0_K_Å": {"Rh": 0.029, "Nb": 0.033, "O": 0.052}, "rms_displacement_by_axis_at_298_K_Å": {"Rh": {"a": 0.056, "b": 0.054, "c": 0.051}, "Nb": {"a": 0.066, "b": 0.064, "c": 0.059}, "O": {"a": 0.074, "b": 0.074, "c": 0.07}}}, "structure": {"cell": {"a": 4.539, "b": 5.695, "c": 5.111, "beta": 90.96}, "sites": [["Rh", "2e", 0, 0.1445, 0.25], ["Nb", "2f", 0.5, 0.6684, 0.25], ["O", "4g", 0.2337, 0.1171, 0.9175], ["O", "4g", 0.2729, 0.3894, 0.4232]], "relaxed_in": "r²SCAN", "starting_structure": "a calculated one from the Alexandria database"}, "ground_state": {"method": "r²SCAN", "program": "dft", "energy_above_hull_meV_per_atom": 32, "magnetic_order": "none"}, "notes_on_the_results": {"notes": ["The optical frequencies at Γ are without the shift of the longitudinal modes, which takes none above the highest.", "The zone's boundary is listed only where a wave doubles the cell. The softest mode there has 62% of its kinetic energy on Nb and 28% on Rh, and moves the atoms mostly along a. Nb moves furthest.", "The spectrum has no gap wider than 6 cm⁻¹.", "The remaining notes are on the crystal's structure and ground state.", "The crystal lies 32 meV per atom above another structure of this formula, one from our own calculations in space group P-42_1m.", "In our tests on compounds of Rh, Ir, Pd, Pt or Au with oxygen or a halogen, so narrow a gap in r²SCAN was typically 45 to 65% narrower than HSE06's, which may itself be too wide."]}, "run_times": {"this_property": ["r²SCAN single point, 85 runs: from 14 s (12 atoms, 384 k-points) to 85 s (24 atoms, 192 k-points) on 16 vCPUs (Intel Xeon), summing to 62 min.", "r²SCAN DFPT permittivity and Born charges with their ground state (12 atoms, 160 k-points, further k-points of its own for the field's response): 34 s on 16 vCPUs (Intel Xeon).", "phonopy, phonon spectrum and thermal properties from given force constants (12 atoms): 9 s on 4 vCPUs (Intel Xeon).", "phonopy, phonon density of states from given force constants (12 atoms): 4 s on 4 vCPUs (Intel Xeon).", "phonopy, phonon dispersion from given force constants (12 atoms): 2 s on 4 vCPUs (Intel Xeon).", "Together these used 17 vCPU-hours."]}}